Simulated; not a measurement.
{"subject": "Diffusion of Re along the coincidence interface of Cu(111) with bcc Ta(110)", "series": ["Solutes and the host's own atoms diffusing along the coincidence interface of Cu(111) with bcc Ta(110), in which the moving element changes", "Diffusion of Re along interfaces of Cu (fcc), in which the liner or cap changes"], "method": "Plane-wave PAW r²SCAN, at a cutoff of 450 eV, with no spin–orbit coupling, zero-point energy, tunnelling or entropy. The periodic cell has 138 sites and one defect, 8.8 Å from its images. Its size is fixed, as are the atoms at its second interface, 14.7 Å away through the Cu and 9.3 Å on the other side. The perfect crystal's cell has 108 sites, and meshes that are about as dense. A learned potential proposed the defect's forms and the hops between them, some of several atoms at once, from 4.5 Å into the Cu, where heights are negative, to 1.0 Å beyond the interface. The guest wasn't tried on the sites of the Ta or inside that, where it may lie lower. An optimiser of ours then relaxed on r²SCAN's forces the forms that might be lowest, and the forms and saddles of the lowest routes, aiming at 0.03 eV/Å, on 5 k-points and with a Gaussian smearing of 0.25 eV. It passed by those of the host's hops that the potential, corrected by the case's DFT results, put about 0.3 eV or more under their route's top. For some lesser hop it found only a path that stays under the route's top, and no saddle. Hops in which atoms pass from site to site in a ring round the cell were left out. Each relaxed hop was traced from end to end, in steps that move no atom by more than about 1 Å, so a short one may have no points but its ends and its top. No frequencies were calculated. Each energy is a single point on 31 k-points, with a search for lower electronic states, extrapolated from a smearing of 0.15 eV. There the program solves a few k-points and interpolates to the rest, and the search's trials take a coarser mesh. The other methods are such single points on r²SCAN's deciding structures, on 31 k-points, scaled to their own volume of Cu: PBEsol (360 eV, lengths × 0.9964) and RPBE (360 eV, lengths × 1.0269). Lengths, charges and moments are r²SCAN's. A route is a chain of hops that carries Re on without end, at least partly along the named direction, and its migration barrier is its highest point over that defect's lowest form. A guest and its vacancy or extra atom travel together, within about half the cell's width, so routes on which they part are left out. Each activation energy counts from the lowest state in its own cell, so where the interface binds the mover it can have a higher one than the crystal and still carry more. An activation energy adds the cost of forming that defect from the lowest state of Re in the same cell, with the host's atoms taken from or given to the perfect crystal.", "known_errors": "In random cases without a gap, a second search, twice as hard and on another potential, changed the easiest direction's value by 0.03 eV on average (2% of the mean value), and by over 0.1 eV in 4 of 32, and the other direction's by 0.02 eV on average (1% of the mean value), and by over 0.1 eV in 3 of 32. In tests, mostly of metals' grain boundaries, a new search in a cell of about twice the area changed the easiest direction's value by 0.15 eV on average (8% of the mean value), and by over 0.1 eV in 7 of 12, and the other direction's by 0.13 eV on average (6% of the mean value), and by over 0.1 eV in 3 of 11. One ordered boundary or interface at 0 K isn't a real one, which is more disordered and has many routes.", "lab_check": "This sort missed its lab check, of activation energies along wires' interfaces. Differences between liners or caps were off by 0.39 eV, or 128% of their measured size. Real liners and caps are often amorphous, and ours are crystals.", "clean_interface": {"method": "r²SCAN", "surface_cells_of_wire_and_partner": [14, 10], "angle_between_their_shortest_lattice_vectors_deg": 10.2, "wire_strain_percent": 0, "partner_principal_strains_percent": [3.1, -2.7], "wire_thickness_A": 14.7, "partner_thickness_A": 9.2, "wire_atoms_in_a_full_layer": 14, "wire_atoms_added_at_the_interface": 0, "wires_outer_layers": [{"atoms": 14, "spacing_from_the_partners_first_layer_A": 2.31}], "pairs_across_the_interface": {"Cu-Ta": {"shortest_A": 2.53, "within_3.62_A": {"pairs_per_nm2": 58.1, "mean_A": 2.99}}}, "work_of_separation_J_m2": 3.49, "work_of_parting_one_layer_within_the_wire_J_m2": 3.08, "found_by": "learned potentials' searches over translations and the number of the wire's atoms, with the lowest forms relaxed in r²SCAN. The orientation and termination were chosen, and the interface was kept sharp."}, "doubts": ["Some of these results are doubtful; see the notes after them."], "in_the_perfect_crystal": [{"defect": "Re on a site", "searched": {"PET-MAD": {"starts": 5, "forms": 1}, "r²SCAN": {"forms": 1}}, "forms": [{"form": "A", "Re": {"neighbours_A": {"Cu": [2.56, 2.56, 2.56, 2.56, 2.56, 2.56, 2.56, 2.56, 2.56, 2.56, 2.56, 2.56]}, "next_atom_beyond_those_A": 3.58, "Voronoi_volume_A3": 11.8, "from_the_nearest_Cu_site_A": 0.0, "Bader_charge_e": 0.0, "moment_muB": 0.0}, "over_the_lowest_form_eV": {"r²SCAN": 0.0}}], "lowest_form_over_the_lowest_state_of_Re_here_eV": {"r²SCAN": 0.0, "PBEsol": 0.0, "RPBE": 0.0}}, {"defect": "Re in place of Cu, with one Cu vacancy", "searched": {"PET-MAD": {"starts": 20, "forms": 6, "paths": 9}, "r²SCAN": {"forms": 6, "paths": 1}}, "forms": [{"form": "A", "Re": {"neighbours_A": {"Cu": [2.55, 2.55, 2.55, 2.55, 2.55, 2.55, 2.55, 2.55, 2.56, 2.56, 2.56, 2.56]}, "next_atom_beyond_those_A": 3.58, "Voronoi_volume_A3": 11.8, "from_the_nearest_Cu_site_A": 0.01, "Bader_charge_e": -0.01, "moment_muB": 0.0}, "emptiest_Cu_site_before_it_was_emptied": {"neighbours_A": {"Cu": [2.53, 2.53, 2.53, 2.53, 2.53, 2.53, 2.53, 2.53, 2.53, 2.53, 2.53, 2.53]}, "next_atom_beyond_those_A": 3.58, "Voronoi_volume_A3": 11.4}, "nearest_atom_to_that_site_now_A": 2.49, "Re_to_that_A": 3.57, "over_the_lowest_form_eV": {"r²SCAN": 0.0}}, {"form": "B", "Re": {"neighbours_A": {"Cu": [2.55, 2.55, 2.56, 2.56, 2.56, 2.56, 2.56, 2.56, 2.56, 2.56, 2.56, 2.56]}, "next_atom_beyond_those_A": 3.57, "Voronoi_volume_A3": 11.8, "from_the_nearest_Cu_site_A": 0.01, "Bader_charge_e": -0.0, "moment_muB": 0.0}, "emptiest_Cu_site_before_it_was_emptied": {"neighbours_A": {"Cu": [2.53, 2.53, 2.53, 2.53, 2.53, 2.53, 2.53, 2.53, 2.53, 2.53, 2.53, 2.53]}, "next_atom_beyond_those_A": 3.58, "Voronoi_volume_A3": 11.4}, "nearest_atom_to_that_site_now_A": 2.49, "Re_to_that_A": 5.65, "over_the_lowest_form_eV": {"r²SCAN": 0.07}}, {"form": "C", "Re": {"neighbours_A": {"Cu": [2.52, 2.52, 2.52, 2.52, 2.55, 2.55, 2.58, 2.58, 2.58, 2.58, 2.58]}, "next_atom_beyond_those_A": 3.5, "Voronoi_volume_A3": 12.7, "from_the_nearest_Cu_site_A": 0.07, "Bader_charge_e": 0.03, "moment_muB": 0.0}, "emptiest_Cu_site_before_it_was_emptied": {"neighbours_A": {"Cu": [2.53, 2.53, 2.53, 2.53, 2.53, 2.53, 2.53, 2.53, 2.53, 2.53, 2.53, 2.53]}, "next_atom_beyond_those_A": 3.58, "Voronoi_volume_A3": 11.4}, "nearest_atom_to_that_site_now_A": 2.46, "Re_to_that_A": 2.46, "over_the_lowest_form_eV": {"r²SCAN": 0.14}}], "lowest_form_over_the_lowest_state_of_Re_here_eV": {"r²SCAN": 1.13, "PBEsol": 1.23, "RPBE": 0.97}, "main_hops": [{"hop": 1, "between_forms": ["C", "C"], "atoms_that_move_A": [["Re", 2.4]], "Re_at_the_top": {"neighbours_A": {"Cu": [2.42, 2.42, 2.42, 2.42, 2.71, 2.72, 2.72, 2.72]}, "next_atom_beyond_those_A": 3.28, "Voronoi_volume_A3": 14.8, "Bader_charge_e": 0.11, "moment_muB": 1.22}, "top_over_its_two_ends_eV": {"r²SCAN": [1.23, 1.23]}, "top_over_the_lowest_form_eV": {"r²SCAN": 1.37}}], "lowest_route_in_any_direction": {"hops_in_a_repeat": 5, "repeat_A": 2.53, "highest_hop": 1, "migration_barrier_eV": {"r²SCAN": 1.37, "PBEsol": 1.4, "RPBE": 1.36}}}, {"defect": "Re as an interstitial, or on a site beside an interstitial Cu atom", "not_calculated": "The learned potential put this defect's forms, and any routes that it found, over 1 eV above another's."}], "at_the_interface": [{"defect": "Re on a site", "searched": {"PET-MAD": {"starts": 44, "forms": 28}, "r²SCAN": {"forms": 6}}, "forms": [{"form": "A", "Re": {"height_A": -0.83, "neighbours_A": {"Ta": [2.54, 2.72, 2.92, 3.13], "Cu": [2.56, 2.57, 2.59, 2.64, 2.66, 2.71, 2.79, 2.8, 2.8]}, "next_atom_beyond_those_A": 3.64, "Voronoi_volume_A3": 13.6, "from_the_nearest_Cu_site_A": 0.22, "Bader_charge_e": -0.58, "moment_muB": 0.0}, "over_the_lowest_form_eV": {"r²SCAN": 0.0}}, {"form": "B", "Re": {"height_A": -0.82, "neighbours_A": {"Cu": [2.55, 2.56, 2.58, 2.6, 2.71, 2.72, 2.78, 2.78, 2.82], "Ta": [2.57, 2.73, 2.77]}, "next_atom_beyond_those_A": 3.32, "Voronoi_volume_A3": 13.5, "from_the_nearest_Cu_site_A": 0.23, "Bader_charge_e": -0.58, "moment_muB": 0.0}, "over_the_lowest_form_eV": {"r²SCAN": 0.02}}, {"form": "C", "Re": {"height_A": -0.83, "neighbours_A": {"Ta": [2.54, 2.77, 2.79], "Cu": [2.55, 2.58, 2.58, 2.58, 2.68, 2.76, 2.76, 2.79, 2.84]}, "next_atom_beyond_those_A": 3.28, "Voronoi_volume_A3": 13.5, "from_the_nearest_Cu_site_A": 0.24, "Bader_charge_e": -0.58, "moment_muB": -0.0}, "over_the_lowest_form_eV": {"r²SCAN": 0.05}}], "lowest_form_over_the_lowest_state_of_Re_here_eV": {"r²SCAN": 0.0, "PBEsol": 0.0, "RPBE": 0.0}}, {"defect": "Re in place of Cu, with one Cu vacancy", "searched": {"PET-MAD": {"starts": 292, "forms": 250, "paths": 456}, "r²SCAN": {"forms": 49, "paths": 29, "further_tops_looked_at": 17}}, "forms": [{"form": "A", "Re": {"height_A": -0.86, "neighbours_A": {"Cu": [2.54, 2.58, 2.6, 2.6, 2.69, 2.7, 2.75, 2.79, 2.82], "Ta": [2.55, 2.68, 2.91]}, "next_atom_beyond_those_A": 3.39, "Voronoi_volume_A3": 13.6, "from_the_nearest_Cu_site_A": 0.18, "Bader_charge_e": -0.54, "moment_muB": 0.0}, "emptiest_Cu_site_before_it_was_emptied": {"height_A": -1.41, "neighbours_A": {"Cu": [2.41, 2.42, 2.43, 2.45, 2.46, 2.49, 2.5, 2.53, 2.62], "Ta": [2.53]}, "next_atom_beyond_those_A": 3.44, "Voronoi_volume_A3": 11.8}, "nearest_atom_to_that_site_now_A": 2.21, "Re_to_that_A": 4.44, "over_the_lowest_form_eV": {"r²SCAN": 0.0}}, {"form": "B", "Re": {"height_A": -0.84, "neighbours_A": {"Ta": [2.52, 2.79, 2.9, 3.14], "Cu": [2.56, 2.58, 2.6, 2.64, 2.67, 2.7, 2.77, 2.81, 2.83]}, "next_atom_beyond_those_A": 3.63, "Voronoi_volume_A3": 13.6, "from_the_nearest_Cu_site_A": 0.18, "Bader_charge_e": -0.57, "moment_muB": 0.0}, "emptiest_Cu_site_before_it_was_emptied": {"height_A": -1.41, "neighbours_A": {"Cu": [2.41, 2.42, 2.43, 2.45, 2.46, 2.49, 2.5, 2.53, 2.62], "Ta": [2.53]}, "next_atom_beyond_those_A": 3.44, "Voronoi_volume_A3": 11.8}, "nearest_atom_to_that_site_now_A": 2.24, "Re_to_that_A": 4.4, "over_the_lowest_form_eV": {"r²SCAN": 0.02}}, {"form": "C", "Re": {"height_A": -0.84, "neighbours_A": {"Ta": [2.53, 2.78, 2.82], "Cu": [2.56, 2.57, 2.58, 2.62, 2.68, 2.75, 2.76, 2.81, 2.83]}, "next_atom_beyond_those_A": 3.24, "Voronoi_volume_A3": 13.6, "from_the_nearest_Cu_site_A": 0.26, "Bader_charge_e": -0.57, "moment_muB": 0.0}, "emptiest_Cu_site_before_it_was_emptied": {"height_A": -1.41, "neighbours_A": {"Cu": [2.42, 2.44, 2.44, 2.45, 2.47, 2.48, 2.49, 2.5, 2.63], "Ta": [2.54]}, "next_atom_beyond_those_A": 3.35, "Voronoi_volume_A3": 11.9}, "nearest_atom_to_that_site_now_A": 2.16, "Re_to_that_A": 4.71, "over_the_lowest_form_eV": {"r²SCAN": 0.04}}, {"form": "D", "Re": {"height_A": -0.83, "neighbours_A": {"Ta": [2.46, 2.84, 2.99], "Cu": [2.51, 2.57, 2.58, 2.66, 2.7, 2.71, 2.73, 2.75]}, "next_atom_beyond_those_A": 3.25, "Voronoi_volume_A3": 14.3, "from_the_nearest_Cu_site_A": 0.29, "Bader_charge_e": -0.51, "moment_muB": 0.0}, "emptiest_Cu_site_before_it_was_emptied": {"height_A": -1.1, "neighbours_A": {"Cu": [2.42, 2.48, 2.5, 2.51, 2.55, 2.63, 2.64, 2.66, 2.67], "Ta": [2.61, 2.97, 3.16]}, "next_atom_beyond_those_A": 3.52, "Voronoi_volume_A3": 13.0}, "nearest_atom_to_that_site_now_A": 2.08, "Re_to_that_A": 2.33, "over_the_lowest_form_eV": {"r²SCAN": 0.71}}, {"form": "E", "Re": {"height_A": -0.86, "neighbours_A": {"Cu": [2.48, 2.63, 2.64, 2.71, 2.74, 2.8, 2.88, 2.93], "Ta": [2.49, 2.75, 2.87]}, "next_atom_beyond_those_A": 3.24, "Voronoi_volume_A3": 15.3, "from_the_nearest_Cu_site_A": 0.28, "Bader_charge_e": -0.55, "moment_muB": 0.0}, "emptiest_Cu_site_before_it_was_emptied": {"height_A": -1.02, "neighbours_A": {"Cu": [2.45, 2.5, 2.54, 2.55, 2.6, 2.62, 2.64, 2.69, 2.81], "Ta": [2.61, 3.0, 3.08]}, "next_atom_beyond_those_A": 3.22, "Voronoi_volume_A3": 13.2}, "nearest_atom_to_that_site_now_A": 2.13, "Re_to_that_A": 2.49, "over_the_lowest_form_eV": {"r²SCAN": 1.08}}], "main_hops": [{"hop": 1, "between_forms": ["one that isn't listed", "one that isn't listed"], "atoms_that_move_A": [["Cu", 2.65], ["Cu", 2.45]], "Cu_at_the_top": {"height_A": -3.19, "neighbours_A": {"Cu": [2.31, 2.35, 2.41, 2.45, 2.49, 2.63, 2.74]}, "next_atom_beyond_those_A": 2.95, "Voronoi_volume_A3": 14.6, "Bader_charge_e": 0.07, "moment_muB": 0.0}, "top_over_the_lowest_form_eV": {"r²SCAN": 1.49}}, {"hop": 2, "between_forms": ["one that isn't listed", "one that isn't listed"], "atoms_that_move_A": [["Cu", 2.57]], "Cu_at_the_top": {"height_A": -2.21, "neighbours_A": {"Cu": [2.35, 2.36, 2.44, 2.54, 2.65, 2.79], "Re": [2.44]}, "next_atom_beyond_those_A": 3.0, "Voronoi_volume_A3": 14.8, "Bader_charge_e": 0.04, "moment_muB": -0.0}, "top_over_the_lowest_form_eV": {"r²SCAN": 1.54}}, {"hop": 3, "between_forms": ["E", "D"], "atoms_that_move_A": [["Re", 2.26]], "Re_at_the_top": {"height_A": -0.89, "neighbours_A": {"Cu": [2.43, 2.57, 2.59, 2.76, 2.88, 2.93, 3.04], "Ta": [2.56, 2.68, 2.7]}, "next_atom_beyond_those_A": 3.33, "Voronoi_volume_A3": 15.4, "Bader_charge_e": -0.57, "moment_muB": 0.0}, "top_over_its_two_ends_eV": {"r²SCAN": [0.47, 0.85]}, "top_over_the_lowest_form_eV": {"r²SCAN": 1.56}}], "lowest_route_along_[-101]": {"hops_in_a_repeat": 22, "repeat_A": {"[-101]": 7.58, "[1-21]": 4.38}, "highest_hop": 3, "migration_barrier_eV": {"r²SCAN": 1.56, "PBEsol": 1.55, "RPBE": 1.31}}, "lowest_route_along_[1-21]": {"hops_in_a_repeat": 22, "repeat_A": {"[-101]": 7.58, "[1-21]": 4.38}, "highest_hop": 3, "migration_barrier_eV": {"r²SCAN": 1.56, "PBEsol": 1.55, "RPBE": 1.31}}}, {"defect": "Re as an interstitial, or on a site beside an interstitial Cu atom", "not_calculated": "The learned potential put this defect's forms, and any routes that it found, over 1 eV above another's."}], "result": {"in the perfect crystal": {"carried_in_r²SCAN_by": "Re in place of Cu, with one Cu vacancy", "activation_energy_eV": {"r²SCAN": 2.51, "PBEsol": 2.63, "RPBE": 2.33}}, "along [-101]": {"carried_in_r²SCAN_by": "Re in place of Cu, with one Cu vacancy", "activation_energy_eV": {"r²SCAN": 2.06, "PBEsol": 2.16, "RPBE": 1.9}}, "along [1-21]": {"carried_in_r²SCAN_by": "Re in place of Cu, with one Cu vacancy", "activation_energy_eV": {"r²SCAN": 2.06, "PBEsol": 2.16, "RPBE": 1.9}}, "segregation_energy_eV_negative_if_bound": {"r²SCAN": -1.48, "PBEsol": -1.38, "RPBE": -1.43}, "easiest_top_over_the_lowest_state_in_the_perfect_crystal_eV": {"r²SCAN": 0.58, "PBEsol": 0.78, "RPBE": 0.47}, "easiest_direction_less_the_perfect_crystal_eV": {"r²SCAN": -0.45, "PBEsol": -0.47, "RPBE": -0.43}, "agreement": "The methods agree on the sign. In r²SCAN, PBEsol and RPBE the activation energy is lower along the interface. They span 0.04 eV, or 9% of the largest.", "with_the_segregation_energy_counted": {"about": "That difference plus the segregation energy is the change in the activation energy of the flux of Re, while it's dilute and in equilibrium with the perfect crystal. A strongly bound one soon fills its sites, and then gains less.", "easiest_direction_less_the_perfect_crystal_eV": {"r²SCAN": -1.93, "PBEsol": -1.85, "RPBE": -1.86}, "agreement": "The methods agree on the sign. In r²SCAN, PBEsol and RPBE that flux has a lower activation energy along the interface. They span 0.08 eV, or 4% of the largest."}, "log10_rates": {"about": "The common logarithm of (kT/h) exp(−E/kT), per second, with that activation energy as E. The prefactor is assumed, and entropies and correlation are left out, so it may be off by a few powers of ten.", "at_100_C": {"easiest direction": {"r²SCAN": -14.9, "PBEsol": -16.3, "RPBE": -12.8, "spread": 3.5}, "perfect crystal": {"r²SCAN": -21.0, "PBEsol": -22.6, "RPBE": -18.6, "spread": 4.0}}, "at_400_C": {"easiest direction": {"r²SCAN": -2.3, "PBEsol": -3.0, "RPBE": -1.1, "spread": 1.9}, "perfect crystal": {"r²SCAN": -5.6, "PBEsol": -6.5, "RPBE": -4.3, "spread": 2.2}}}}, "structures": {"of": "Re in place of Cu, with one Cu vacancy, at the interface, relaxed in r²SCAN", "cell_A": [[7.5846, 4.379, 0.0], [-2.5282, 8.7579, 0.0], [0.9129, 1.7468, 23.9855]], "interface_at_z_A": 11.99, "symbols": "Ta Ta Ta Ta Ta Ta Ta Ta Ta Ta Cu Cu Cu Cu Cu Cu Cu Cu Cu Cu Cu Cu Cu Cu Ta Ta Ta Ta Ta Ta Ta Ta Ta Ta Ta Ta Ta Ta Ta Ta Ta Ta Ta Ta Ta Ta Ta Ta Ta Ta Ta Ta Ta Ta Cu Cu Cu Cu Cu Cu Cu Cu Cu Cu Cu Cu Cu Cu Cu Cu Cu Cu Cu Cu Cu Cu Cu Cu Cu Cu Cu Cu Cu Cu Cu Cu Cu Cu Cu Cu Cu Cu Cu Cu Cu Cu Cu Cu Cu Cu Cu Cu Cu Cu Cu Cu Cu Cu Cu Cu Cu Cu Cu Cu Cu Cu Cu Cu Cu Cu Cu Cu Cu Cu Cu Cu Cu Cu Cu Cu Cu Cu Cu Cu Cu Cu Re", "lowest_form_A": [[3.62, 4.77, 20.0], [0.04, 10.9, 20.0], [2.33, 9.19, 20.1], [1.36, 6.51, 20.11], [0.34, 3.87, 20.05], [6.9, 5.65, 20.02], [3.34, 11.82, 20.03], [-0.98, 8.27, 20.04], [5.62, 10.02, 20.08], [4.63, 7.39, 20.05], [4.9, 8.84, 22.41], [6.29, 11.15, 22.4], [5.03, 13.2, 22.3], [6.22, 6.82, 22.32], [1.11, 6.77, 22.62], [0.08, 9.01, 22.3], [1.11, 2.26, 22.24], [7.39, 9.02, 22.46], [2.48, 8.84, 22.6], [1.38, 11.19, 22.22], [2.27, 4.45, 22.22], [3.82, 10.99, 22.42], [5.09, 4.63, 22.24], [3.55, 6.62, 22.31], [6.22, 7.88, 13.13], [5.23, 5.22, 13.06], [4.99, 12.21, 13.08], [3.94, 9.62, 13.21], [2.95, 6.94, 13.17], [1.9, 4.34, 13.16], [0.96, 1.7, 13.06], [1.62, 11.37, 12.87], [0.7, 8.71, 13.13], [-0.36, 6.09, 13.18], [0.3, 3.9, 15.45], [6.88, 5.66, 15.36], [-0.97, 8.3, 15.42], [5.61, 10.05, 15.5], [4.59, 7.4, 15.47], [3.59, 4.77, 15.39], [0.07, 10.91, 15.34], [3.32, 11.81, 15.37], [2.33, 9.16, 15.45], [1.31, 6.53, 15.46], [1.96, 4.34, 17.73], [0.95, 1.71, 17.7], [0.69, 8.72, 17.75], [-0.31, 6.09, 17.8], [6.25, 7.84, 17.76], [5.24, 5.21, 17.7], [1.7, 11.35, 17.7], [4.99, 12.22, 17.74], [3.97, 9.61, 17.78], [2.96, 6.97, 17.78], [5.34, 6.42, 0.51], [-1.0, 4.24, 0.6], [5.38, 10.84, 0.46], [6.61, 4.24, 0.4], [1.55, 4.21, 0.51], [0.27, 6.46, 0.61], [-0.95, 8.67, 0.38], [0.28, 2.04, 0.42], [2.83, 6.38, 0.56], [1.56, 8.65, 0.52], [2.83, 2.09, 0.35], [4.1, 8.6, 0.52], [2.83, 10.81, 0.42], [4.09, 4.25, 0.41], [6.65, 5.7, 2.52], [0.32, 3.5, 2.57], [-0.98, 5.7, 2.62], [5.39, 12.29, 2.5], [2.86, 3.52, 2.52], [1.56, 5.69, 2.61], [0.3, 7.92, 2.58], [1.6, 1.34, 2.48], [4.11, 5.69, 2.57], [2.82, 7.89, 2.58], [1.58, 10.1, 2.53], [5.35, 7.88, 2.6], [4.1, 10.08, 2.54], [5.39, 3.52, 2.5], [1.57, 7.16, 4.66], [2.85, 9.35, 4.63], [4.14, 2.79, 4.59], [2.86, 4.97, 4.63], [5.37, 9.34, 4.66], [4.14, 11.53, 4.59], [5.4, 4.97, 4.59], [4.1, 7.16, 4.65], [-0.94, 7.16, 4.65], [0.35, 0.6, 4.57], [6.65, 7.16, 4.62], [0.34, 9.37, 4.62], [1.62, 2.79, 4.6], [0.32, 4.96, 4.66], [2.85, 6.44, 6.72], [4.12, 8.6, 6.75], [2.88, 10.79, 6.66], [4.14, 4.25, 6.65], [6.66, 8.61, 6.73], [5.4, 10.78, 6.72], [6.69, 4.23, 6.62], [5.4, 6.44, 6.66], [0.34, 6.42, 6.74], [-0.92, 8.61, 6.69], [0.36, 2.06, 6.63], [1.61, 8.62, 6.73], [2.9, 2.06, 6.69], [1.62, 4.24, 6.69], [4.16, 5.73, 8.72], [5.44, 7.9, 8.82], [4.12, 10.04, 8.83], [2.88, 12.24, 8.64], [0.4, 3.5, 8.74], [-0.89, 5.7, 8.84], [5.38, 12.22, 8.75], [6.7, 5.7, 8.62], [1.64, 5.68, 8.82], [0.36, 7.9, 8.79], [1.61, 1.34, 8.7], [2.87, 7.86, 8.86], [1.63, 10.1, 8.79], [2.94, 3.53, 8.76], [5.46, 4.89, 10.58], [6.8, 7.04, 10.76], [1.8, 2.85, 10.82], [0.41, 4.85, 10.89], [-0.94, 7.29, 10.87], [5.36, 13.68, 10.75], [3.06, 5.0, 10.91], [1.5, 7.04, 10.95], [0.27, 9.47, 10.75], [4.3, 7.14, 10.94], [2.68, 9.2, 10.96], [3.76, 11.44, 10.89], [5.42, 9.46, 11.13]], "top_of_the_easiest_route_A": [[3.62, 4.77, 20.0], [0.04, 10.9, 20.0], [2.33, 9.19, 20.1], [1.36, 6.51, 20.11], [0.34, 3.87, 20.05], [6.9, 5.65, 20.02], [3.34, 11.82, 20.03], [-0.98, 8.27, 20.04], [5.62, 10.02, 20.08], [4.63, 7.39, 20.05], [4.9, 8.84, 22.41], [6.29, 11.15, 22.4], [5.03, 13.2, 22.3], [6.22, 6.82, 22.32], [1.11, 6.77, 22.62], [0.08, 9.01, 22.3], [1.11, 2.26, 22.24], [7.39, 9.02, 22.46], [2.48, 8.84, 22.6], [1.38, 11.19, 22.22], [2.27, 4.45, 22.22], [3.82, 10.99, 22.42], [5.09, 4.63, 22.24], [3.55, 6.62, 22.31], [6.18, 7.64, 13.14], [5.09, 5.01, 13.1], [4.88, 12.03, 12.92], [3.92, 9.35, 13.12], [2.86, 6.79, 13.18], [1.94, 4.25, 13.09], [0.93, 1.64, 13.08], [1.64, 11.1, 13.16], [0.56, 8.5, 13.17], [-0.43, 5.9, 13.2], [0.27, 3.79, 15.42], [6.83, 5.54, 15.36], [-1.04, 8.16, 15.4], [5.57, 9.91, 15.47], [4.57, 7.3, 15.44], [3.56, 4.67, 15.42], [0.01, 10.78, 15.42], [3.32, 11.66, 15.42], [2.27, 9.03, 15.47], [1.25, 6.42, 15.48], [1.94, 4.29, 17.73], [0.92, 1.66, 17.71], [0.66, 8.66, 17.77], [-0.35, 6.03, 17.8], [6.23, 7.79, 17.76], [5.22, 5.17, 17.72], [1.68, 11.29, 17.73], [4.97, 12.18, 17.73], [3.96, 9.56, 17.78], [2.94, 6.93, 17.77], [5.37, 6.49, 0.52], [-0.97, 4.31, 0.6], [5.42, 10.92, 0.45], [6.65, 4.31, 0.4], [1.59, 4.29, 0.51], [0.31, 6.53, 0.61], [-0.91, 8.75, 0.37], [0.31, 2.12, 0.42], [2.87, 6.47, 0.57], [1.6, 8.72, 0.51], [2.87, 2.16, 0.34], [4.14, 8.68, 0.52], [2.87, 10.89, 0.43], [4.12, 4.32, 0.41], [6.72, 5.84, 2.52], [0.38, 3.64, 2.57], [-0.91, 5.84, 2.6], [5.45, 12.43, 2.5], [2.93, 3.66, 2.51], [1.64, 5.83, 2.6], [0.37, 8.06, 2.57], [1.67, 1.48, 2.48], [4.18, 5.83, 2.57], [2.89, 8.04, 2.58], [1.65, 10.24, 2.52], [5.42, 8.02, 2.6], [4.17, 10.23, 2.53], [5.45, 3.66, 2.51], [1.68, 7.36, 4.65], [2.94, 9.56, 4.63], [4.24, 2.99, 4.6], [2.97, 5.17, 4.61], [5.46, 9.55, 4.63], [4.22, 11.75, 4.6], [5.5, 5.18, 4.61], [4.2, 7.36, 4.63], [-0.84, 7.37, 4.63], [0.45, 0.8, 4.58], [6.75, 7.36, 4.61], [0.43, 9.56, 4.61], [1.72, 2.99, 4.57], [0.42, 5.17, 4.64], [3.0, 6.7, 6.69], [4.26, 8.87, 6.7], [3.01, 11.06, 6.72], [4.29, 4.5, 6.68], [6.78, 8.89, 6.68], [5.53, 11.06, 6.69], [6.8, 4.49, 6.68], [5.53, 6.7, 6.67], [0.45, 6.7, 6.72], [-0.79, 8.88, 6.69], [0.5, 2.33, 6.62], [1.73, 8.88, 6.73], [3.02, 2.31, 6.67], [1.75, 4.52, 6.64], [4.33, 6.03, 8.74], [5.59, 8.21, 8.78], [4.34, 10.35, 8.78], [3.06, 12.56, 8.84], [0.54, 3.88, 8.66], [-0.74, 6.03, 8.81], [5.56, 12.52, 8.75], [6.88, 6.03, 8.64], [1.78, 6.08, 8.73], [0.51, 8.24, 8.84], [1.78, 1.63, 8.71], [3.08, 8.22, 8.78], [1.8, 10.41, 8.83], [3.02, 3.87, 8.68], [5.73, 5.48, 10.71], [6.98, 7.59, 10.72], [5.7, 9.8, 10.97], [1.72, 3.18, 10.72], [0.65, 5.46, 10.85], [-0.67, 7.61, 10.94], [5.56, 13.97, 10.7], [3.02, 5.71, 10.81], [1.99, 8.06, 10.94], [0.52, 9.98, 10.92], [4.44, 7.67, 10.97], [1.52, 12.42, 10.86], [3.32, 10.8, 11.1]]}, "notes_on_the_results": {"doubts": ["For Re in place of Cu, with one Cu vacancy, at the interface: in this narrow cell it can travel through its periodic image, by a closed row of displaced atoms or by leaving a part of itself behind, which is no lone defect's route. Such forms, and the hops whose proposed paths do so, were set aside. ", "For Re in place of Cu, with one Cu vacancy, at the interface: at its highest point in either direction the two sides have sheared by 0.5 Å, which one defect couldn't do to a wide interface, so that barrier may depend on the cell's width."]}, "run_times": ["search for forms and paths on the learned potential PET-MAD, 25 runs (107 to 138 atoms): 1 to 2,658 s each on 8 vCPUs (AMD EPYC, AMD EPYC 9755, Intel Xeon).", "search for forms and paths on the learned potential PET-MAD, 3 runs (137 to 139 atoms): 1,586 to 12,865 s each on 16 vCPUs (AMD EPYC 9755).", "force constants on the learned potential PET-MAD, from which DFT's optimiser starts, 27 runs (137 to 138 atoms): 56 to 334 s each on 8 vCPUs (AMD EPYC 9755).", "r²SCAN relaxations of forms, paths and saddles in the DFT code, 32 runs (137 to 138 atoms): 36 to 622 s each on one H100.", "r²SCAN single point, with a search for lower electronic states, in the DFT code, 16 runs (107 to 138 atoms): 30 to 55 s each on one H100.", "PBEsol stresses of the perfect crystal, for its lattice, in the DFT code (1 atoms): 4 s on 16 vCPUs (AMD EPYC).", "PBEsol single point, with a search for lower electronic states, in the DFT code, 9 runs (107 to 138 atoms): 21 to 45 s each on one H100.", "RPBE stresses of the perfect crystal, for its lattice, in the DFT code (1 atoms): 5 s on 16 vCPUs (AMD EPYC).", "RPBE single point, with a search for lower electronic states, in the DFT code, 9 runs (107 to 138 atoms): 23 to 34 s each on one H100.", "r²SCAN single point, with a search for lower electronic states, in the DFT code (138 atoms): 64 s on one H200.", "PBEsol single point, with a search for lower electronic states, in the DFT code (138 atoms): 25 s on one H200.", "RPBE single point, with a search for lower electronic states, in the DFT code (138 atoms): 27 s on one H200.", "r²SCAN relaxations of forms, paths and saddles in the DFT code, 7 runs (107 to 108 atoms): 608 to 1,395 s each on 8 vCPUs (AMD EPYC 9755).", "r²SCAN single point, with a search for lower electronic states, in the DFT code (108 atoms): 371 s on 16 vCPUs (AMD EPYC).", "PBEsol single point, with a search for lower electronic states, in the DFT code (108 atoms): 311 s on 8 vCPUs (AMD EPYC).", "RPBE single point, with a search for lower electronic states, in the DFT code (108 atoms): 339 s on 8 vCPUs (AMD EPYC)."]}